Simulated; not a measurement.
{"formula": "Cs2LiCuCl6", "space_group": "I4/mmm", "property": "Bader charges", "method": {"name": "r²SCAN+rVV10, with Bader's analysis of the density", "program": "our DFT code", "known_error": "In our tests on over 100 crystals, our DFT code's and VASP's mean charges of an element differed by 0.01 e in the median, and by about 0.3 e at most, in perchlorates, where our DFT code's match a calculation with all the electrons."}, "notes": ["Sites are numbered by element in the order of the structure's list, and are given only where an element's atoms differ by 0.05 e or more.", "A Bader charge is not an oxidation state: in a salt it's usually smaller, and in an alloy it also counts how the atoms share the space.", "Our own script averages the atoms' charges, and gives any maximum of the density on a bond between two like atoms of a non-metal or metalloid to those atoms."], "caution": "The crystal's structure or ground state is in some doubt; see the notes after the results.", "structure": {"cell": {"a": 7.049, "c": 10.522}, "sites": [["Cs", "4d", 0, 0.5, 0.25], ["Li", "2a", 0, 0, 0], ["Cu", "2b", 0, 0, 0.5], ["Cl", "4e", 0, 0, 0.2144], ["Cl", "8h", 0.2802, 0.2802, 0]], "relaxed_in": "r²SCAN+rVV10", "starting_structure": "a calculated one, made by putting other elements into a structure from the Materials Project or the Crystallography Open Database and relaxing it with the learned potential PET-OMat"}, "values": {"mean_charges_e": {"Cs": 0.87, "Li": 0.91, "Cu": 1.04, "Cl": -0.62}, "charges_of_unlike_sites_e": {"Cl1": -0.78, "Cl2": -0.53}, "mean_basin_volumes_Å3": {"Cs": 34.8, "Li": 3.8, "Cu": 10.5, "Cl": 29.6}}, "ground_state": {"method": "r²SCAN+rVV10", "program": "our DFT code", "energy_above_hull_meV_per_atom": 24, "magnetic_order": "none"}, "notes_on_the_results": {"notes": ["The remaining notes are on the crystal's structure and ground state.", "At its size, the gap in r²SCAN+rVV10 is typically 20 to 40% too narrow, by our tests, and can be under half the real one."]}, "run_times": {"this_property": ["Our DFT code, r²SCAN+rVV10 single point with Bader charges (10 atoms, 144 k-points): 25 s on 4 vCPUs (Intel Xeon)."]}}